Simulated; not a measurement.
{"formula": "Mg3(OH)2F4", "space_group": "Pnnm", "property": "relaxed structure and formation energy", "method": {"name": "r²SCAN", "program": "dft", "known_error": "On oxides and halides in our tests, it missed measured formation enthalpies by 0.07 eV per atom and volumes by 1% on average. Its competing phases and elements may have used any of our builds. Put on one zero, their energies agreed within 0.13 meV per atom in nine of ten, but about one magnetic run in fifty ended in another state."}, "notes": ["A learned potential took the relaxation's first steps, and DFT finished it. No distortion of lower symmetry was looked for, except any that an order of spins or orbitals brings, so the crystal may be unstable against one.", "The hull is built from a list of measured and predicted phases of these elements, in the same method. Most of those were relaxed by a learned potential and then loosely by DFT, which in a few left the potential's cell as it was.", "A label such as Mg1 counts that element's sites, in the structure's order.", "The formation energy is relative to hcp Mg, O₂ molecules, H₂ molecules and F₂ molecules.", "Our list of phases has no other structure of this formula, so none was compared.", "The gap in r²SCAN is typically 20 to 30% too narrow, by our tests."], "structure": {"cell": {"a": 4.59, "b": 5.222, "c": 8.684}, "sites": [["Mg", "2a", 0, 0, 0], ["Mg", "4f", 0, 0.5, 0.181], ["O", "4g", 0.2158, 0.3326, 0], ["H", "4g", 0.4238, 0.3116, 0], ["F", "8h", 0.2426, 0.8312, 0.1653]], "relaxed_in": "r²SCAN", "before_relaxation": {"source": "a guess, made by putting other elements into another crystal's structure, and relaxing or resizing it with learned potentials", "space_group": "Pnnm", "cell": {"a": 4.612, "b": 5.207, "c": 8.667}, "sites": [["Mg", "2a", 0, 0, 0], ["Mg", "4f", 0, 0.5, 0.1813], ["O", "4g", 0.214, 0.3332, 0], ["H", "4g", 0.4211, 0.3136, 0], ["F", "8h", 0.2427, 0.831, 0.1651]]}}, "values": {"formation_energy_eV_per_atom": -2.954, "energy_above_hull_meV_per_atom": 0, "cohesive_energy_eV_per_atom": 4.68, "band_gap_eV": 6.65, "gap_is_direct": true, "least_direct_gap_eV": 6.65, "density_g_per_cm3": 2.92, "volume_Å3_per_atom": 9.46, "magnetic_order": "none", "dimensions_of_bonding": 3, "is_polar": false, "nearest_neighbours_Å": {"O–H": 0.96, "Mg–F": 1.99, "Mg–O": 2.0}, "neighbours": {"Mg1": "2 O at 2.00 Å and 4 F at 2.02 Å [MgO₂F₄ octahedron, angles 84 to 96°]", "Mg2": "4 F (2 at 1.99 and 2 at 2.06 Å) and 2 O at 2.05 Å [MgF₄O₂ octahedron, angles 80 to 96°]", "O": "1 H at 0.96 Å and 3 Mg (1 at 2.00 and 2 at 2.05 Å)", "H": "1 O at 0.96 Å, facing 2 F at 2.23 Å (O–H···F 136°)", "F": "3 Mg (1 at 1.99, 1 at 2.02 and 1 at 2.06 Å)"}, "shortest_distances_of_other_pairs_Å": {"Mg–Mg": 3.05}, "lowest_mixture_of_other_formulas": [{"formula": "Mg(OH)F", "space_group": "Pnma", "share_of_atoms": 0.727, "formation_energy_eV_per_atom": -2.621, "structure_is_from": "the Materials Project"}, {"formula": "MgF2", "space_group": "P4_2/mnm", "share_of_atoms": 0.273, "formation_energy_eV_per_atom": -3.835, "structure_is_from": "the Materials Project"}], "energy_above_that_mixture_meV_per_atom": -3}, "notes_on_the_results": {"notes": ["Through its 2 O and 4 F, Mg1 shares edges with 4 Mg, and corners with 4 Mg (Mg–F–Mg 128°). Through its 2 O and 4 F, Mg2 shares edges with 3 Mg, and corners with 6 Mg (Mg–F–Mg 128 to 130°).", "The relaxed crystal is itself among the listed phases, one built by analogy with a form of Cu₃O₂H₂F₄.", "No moments survive from a start with parallel spins.", "The band gap is direct, at Γ."]}, "run_times": {"relaxation_and_ground_state": ["The learned potential PET-MAD, first guess at the structure, which DFT may not use (22 atoms): 18 s on 4 vCPUs (Intel Xeon).", "r²SCAN single point, 2 runs (22 atoms): 16 s (180 k-points) and 17 s (48 k-points, spin-polarised) on 4 vCPUs (AMD EPYC).", "r²SCAN relaxation (22 atoms, 48 k-points, 5 steps): 8 s on 16 vCPUs (AMD EPYC).", "r²SCAN single point with band energies (22 atoms, 48 k-points, bands at 87 k-points): 9 s on 16 vCPUs (AMD EPYC).", "r²SCAN single point with band energies (22 atoms, 48 k-points, bands at 11 k-points): 10 s on 4 vCPUs (AMD EPYC).", "Together these used 8.6 vCPU-minutes."]}}